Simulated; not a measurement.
{"film": "amorphous In–Ga oxide (In:Ga = 2:1)", "defect": "one added H", "method": "Plane-wave PAW DFT in VASP 6.6.1, with the potentials In_d, Ga_d_GW, Zn, O and H, at 450 eV, in a periodic amorphous cell of about 72 metal atoms, made self-consistent at the one k-point (¼, ¼, ¼). Each run begins with a rough one in PBEsol, which in a charged cell gives a BRMIX warning, as it starts from neutral atoms. Every run is a single point at a structure that r²SCAN relaxed in our DFT code, in a cell that a learned potential had quenched. A defect's structure is a minimum from a search about one site. It needn't be the lowest there, nor its charge the stable one. The cell has one defect for about 100 O, and a uniform background cancels any charge. Its O are matched to the perfect film's by the least movement, which also names any vacant site, and a distance from the defect is from the nearest of that site and its H. r²SCAN and LAK are meta-GGAs, and HSE06 is a screened hybrid. A quadrupole coupling, as NMR sees it, is C_Q = eQV_zz/h, where V_zz is the largest principal value in size of the electric field gradient at the nucleus, with the atoms at rest and no spin. η is that tensor's asymmetry, from 0 to 1, and near 1 the sign of C_Q means little. Q is 2.85783 for ²H, −25.58 for ¹⁷O, 772 for ¹¹⁵In, 107 for ⁷¹Ga and 122 for ⁶⁷Zn, in mb (Pyykkö, Mol. Phys. 116, 1328, 2018), the last good to 8%. The cores are frozen, so their polarisation is left out. The atoms described are any H, any hydroxyl's O, the nearest metal to any H on metal and, where electrons are trapped, the nearby metal or pair of metals whose spheres gain most s electrons in r²SCAN. Beside an H, those must also match the metals that hold the electrons in our DFT code. If that leaves no O or no metal, the most changed one is added, which is that within 4 Å whose 1s level the defect moves most, up or down. In, Ga and Zn count as bonded to O within 2.65, 2.35 and 2.5 Å, and to H within 2.45, 2.2 and 2.25, and H to O within 1.3.", "film's_making": "The film is modelled by 8 cubic, periodic and stoichiometric cells of 180 atoms, with no surface and no hydrogen of their own. A learned potential cooled each from a melt, at 10 K/ps from 1,900 to 700 K, at no pressure. r²SCAN relaxed the cells to zero pressure, though a cube keeps a shear stress of about 1 GPa, and aged them: it put a vacancy (neutral, and +2) or a proton at each O, or a hydride beside each metal atom, relaxed, undid that and relaxed again, and kept any form that was over 0.04 eV lower with no O–O or metal–metal bond. A wider search can still find lower ones. A sputtered or ALD film isn't made so, and its structure may differ.", "known_errors": "Against PySCF's r²SCAN with all electrons in 11 small molecules, the gradients at In, Ga and Zn were on average 10 to 12% too small with the usual potentials, and 2 to 4% with semicore ones, which free the next s and p shells. With either they were about 4% too small at O, and 3% too large at H. In four cells of amorphous InGaZnO₄, semicore potentials raised In's by 10%, Ga's by 9% and Zn's by 4%. No value here is corrected for that. In five defects' cells with the usual potentials, a cutoff of 600 eV or four k-points moved an element's in r²SCAN by under 1% on average. No larger cell was tried, and no second code has repeated a film.", "lab_check": "Against seven measured couplings of Zn, Ga and O in crystalline oxides and hydroxides, r²SCAN's median miss was 20%, which misses our bar of 15%, LAK's 20% and HSE06's 18%. r²SCAN's were 20 to 26% too small at three Ga, 43% at the one Zn, and up to 17% too large at three O. With semicore potentials, which we tried afterwards, its median miss was 18%. We found none at In or H, or in a film.", "series": "Quadrupole couplings: added H atoms in amorphous In–Ga oxide (In:Ga = 2:1)", "cell": {"name": "cell 3, site 146", "atoms_with_no_defect": "In48 Ga24 O108", "side_Å": 13.19, "film's_density_g/cm³": 6.44}, "charge": "−1", "hydrogen_is": "a hydroxyl", "atoms_within_4_Å_of_the_defect_or_described_below,_by_their_numbers_in_this_cell,_xyz_in_Å": "H 180: 0.00 0.00 0.00; O 90: -0.89 -0.15 -0.38; O 86: 1.83 -0.62 0.47; O 89: -0.56 0.43 2.34; Ga 64: -1.96 -0.47 1.57; In 8: -1.17 -2.29 -0.72; In 47: 2.04 -0.91 -1.60; In 42: -2.13 1.65 -0.83; O 72: -0.84 -2.24 1.55; O 131: 1.54 2.38 0.88; O 99: 2.20 1.20 -1.63; O 79: 0.93 -2.69 -1.00; Ga 52: 2.71 0.91 1.00; O 170: -0.65 1.87 -2.43; In 41: 1.40 -2.59 1.32; In 21: 0.82 2.89 -1.24; O 146: -0.95 3.12 0.22; O 176: -2.92 1.12 1.11; In 0: -0.30 2.51 2.27; O 144: -2.98 -1.68 0.36; In 7: 0.70 -0.37 3.75; O 137: 1.13 -1.14 -3.59; O 109: 2.74 0.39 2.80", "about_this_form": ["In r²SCAN this form's highest filled level lies over the conduction edge or within 0.3 eV of it, so in a larger cell the band may take its electrons.", "Its H is bonded as at charge +1, and metals nearby trap the two further electrons. Except in Ga-rich films with no In, such forms nearly always lie over their site's form at +1 in HSE06, even with the Fermi level at the conduction edge."], "nuclei": [{"nucleus": "²H of atom 180", "is": "a hydroxyl's H", "neighbours_(and_how_many_O_each_metal_has)": "nearest O at 0.981 and 1.99 Å; its O has In at 2.19 Å (6 O), In at 2.23 Å (6 O), Ga at 2.24 Å (6 O)", "C_Q_MHz": {"r²SCAN": 0.249, "LAK": 0.248, "HSE06": 0.25}, "η": {"r²SCAN": 0.04, "LAK": 0.04, "HSE06": 0.04}}, {"nucleus": "¹⁷O of atom 90", "is": "a hydroxyl's O", "neighbours_(and_how_many_O_each_metal_has)": "In at 2.19 Å (6 O), In at 2.23 Å (6 O), Ga at 2.24 Å (6 O); H at 0.981 Å", "from_the_defect_Å": 0.98, "in_the_perfect_film": "Ga at 2.01 Å (6 O), In at 2.07 Å (6 O), In at 2.11 Å (6 O)", "moved_from_there_Å": 0.1, "in_the_perfect_film_in_r²SCAN": {"C_Q_MHz": 3.51, "η": 0.84}, "C_Q_MHz": {"r²SCAN": -5.77, "LAK": -6.08, "HSE06": -5.74}, "η": {"r²SCAN": 0.74, "LAK": 0.64, "HSE06": 0.78}}, {"nucleus": "¹¹⁵In of atom 0", "is": "a metal with a share of the trapped electrons", "neighbours": "O at 2.09, 2.23, 2.31 and 2.49 Å; nearest metal Ga at 3.34 Å", "from_the_defect_Å": 3.39, "in_the_perfect_film": "O at 2.08, 2.13, 2.19, 2.20, 2.36 and 2.41 Å; nearest metal Ga at 3.10 Å", "moved_from_there_Å": 0.12, "s_electrons_gained_in_r²SCAN": 0.2, "in_the_perfect_film_in_r²SCAN": {"C_Q_MHz": 313, "η": 0.79}, "C_Q_MHz": {"r²SCAN": -218, "LAK": -220, "HSE06": 230}, "η": {"r²SCAN": 0.99, "LAK": 1.0, "HSE06": 1.0}}], "other_atoms_within_4_Å": {"columns": "the atom (and its neighbours), its distance from the defect in Å, C_Q in MHz in the perfect film in r²SCAN, the same here in r²SCAN, LAK and HSE06, and η here in r²SCAN", "rows": ["O 86 (In2Ga) 1.99 5.36 -3.85 -3.64 4.08 0.98", "O 89 (In2Ga) 2.45 5.30 4.86 4.44 5.15 0.12", "Ga 64 (6 O) 2.55 -13.0 20.0 20.3 20.7 0.91", "In 8 (6 O) 2.67 -234 -193 -191 -204 0.58", "In 47 (5 O) 2.75 104 106 105 112 0.96", "In 42 (6 O) 2.82 121 140 139 148 0.27", "O 72 (In2Ga2, was In3Ga2) 2.85 -2.47 -3.13 -3.02 -3.23 0.45", "O 131 (In3Ga) 2.97 -2.60 -2.90 -2.80 -2.98 0.63", "O 99 (In2Ga) 2.99 3.55 3.20 2.96 3.40 0.43", "O 79 (In5) 3.02 1.92 2.04 1.96 2.11 0.37", "Ga 52 (4 O) 3.03 -10.7 9.0 -9.3 9.6 1.00", "O 170 (In4) 3.13 2.70 3.02 2.82 3.12 0.61", "In 41 (6 O) 3.23 -176 199 196 211 0.70", "In 21 (7 O, was 6 O) 3.25 -194 -222 -220 -230 0.46", "O 146 (In4) 3.27 2.80 2.41 -2.20 -2.45 0.87", "O 176 (InGa2) 3.32 5.77 5.99 5.74 6.17 0.50", "O 144 (In2Ga2) 3.44 -2.31 1.95 1.81 2.03 0.75", "In 7 (5 O) 3.84 -338 -326 -323 -342 0.55", "O 137 (In4) 3.93 -1.96 1.64 1.56 1.71 0.64", "O 109 (InGa2) 3.94 3.03 3.30 3.11 3.45 0.56"]}, "run_times": ["r²SCAN ground state, with core levels and field gradients, in VASP, 2 runs (180 to 181 atoms): 692 to 1,109 s each on 16 vCPUs (AMD EPYC).", "LAK ground state, with core levels and field gradients, in VASP (181 atoms): 886 s on 16 vCPUs (AMD EPYC).", "HSE06 ground state, with core levels and field gradients, in VASP (181 atoms): 3,912 s on 16 vCPUs (Intel Xeon)."]}